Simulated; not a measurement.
{"formula": "Co5Pd", "space_group": "C2/m", "property": "electric field gradients and quadrupole couplings", "method": {"name": "r²SCAN", "program": "our DFT code", "known_error": "In our tests on 74 crystals, none a known magnet or with a U, 83 quadrupole couplings lay typically 10% from the measured ones, but small ones can be far off, and in four salts with nearly degenerate d orbitals Fe's Mössbauer splittings were mostly 1.6 to 3 times too large."}, "notes": ["The gradients are for atoms at rest. Vzz is the tensor's principal value of largest size. A coupling is the size of eQVzz/h, for the isotope's tabulated quadrupole moment Q (Stone, IAEA, INDC(NDS)-0833, 2021). A site's number counts its element's sites in the structure's order.", "The gradient at Pd is what is left of large parts that cancel. In our repeats of gradients over 0.3 × 10²¹ V/m² that passed our other checks, our DFT code's and VASP's sizes differed by over a quarter at 3 of 36 sites of Pd and 12 of 55 of Pt.", "The gradients are those of the magnetic state, whose order, uneven filling of the orbitals or slight distortion can give a site a gradient or an asymmetry that the structure's symmetry forbids. Where it makes a site's atoms differ, the largest is given. An NQR line leaves out the hyperfine field of that order, which would split it.", "The remaining notes are on the crystal's structure and ground state.", "r²SCAN puts the magnetic metals Cr, Fe and Co too low in energy beside many of their compounds, so one that has been made can seem unstable, most of all where that element is among its competing phases.", "r²SCAN can give a metal moments that are too large, or that the real one lacks, and can choose the wrong order."], "caution": "Some of these results are doubtful; see the notes after them.", "values": {"sites": {"Co1": {"Vzz_1e21_V_per_m2": 0.9, "asymmetry": 0.88, "Vzz_axis": "towards a neighbouring Pd", "isotope": "59Co", "quadrupole_coupling_size_MHz": 9.13, "highest_NQR_line_MHz": 1.79}, "Co2": {"Vzz_1e21_V_per_m2": 0.78, "asymmetry": 0.84, "Vzz_axis": "along c (towards a neighbouring Co)", "isotope": "59Co", "quadrupole_coupling_size_MHz": 7.9, "highest_NQR_line_MHz": 1.56}, "Co3": {"Vzz_1e21_V_per_m2": 0.68, "asymmetry": 0.49, "Vzz_axis": "along its bonds to Co and Pd", "isotope": "59Co", "quadrupole_coupling_size_MHz": 6.91, "highest_NQR_line_MHz": 1.44}, "Pd": {"Vzz_1e21_V_per_m2": 1.59, "asymmetry": 0.3, "isotope": "105Pd", "quadrupole_coupling_size_MHz": 25.3, "highest_NQR_line_MHz": 7.46}}}, "structure": {"cell": {"a": 8.067, "b": 3.551, "c": 5.133, "beta": 108.37}, "sites": [["Co", "2a", 0, 0, 0], ["Co", "4i", 0.3268, 0, 0.1552], ["Co", "4i", 0.3349, 0, 0.6815], ["Pd", "2c", 0, 0, 0.5]], "relaxed_in": "r²SCAN", "starting_structure": "a calculated one from the Alexandria database"}, "ground_state": {"method": "r²SCAN", "program": "our DFT code", "energy_above_hull_meV_per_atom": 60, "magnetic_order": "ferromagnetic"}, "notes_on_the_results": {"notes": ["By Löwdin's projections, Co1's d orbitals hold 7.72 electrons, and dxy + dx²−y² − (dxz + dyz)/2 − dz² is +0.05, with z along the axis of Vzz; Co2's d orbitals hold 7.75 electrons, and dxy + dx²−y² − (dxz + dyz)/2 − dz² is +0.01, with z along the axis of Vzz; Co3's d orbitals hold 7.71 electrons, and dxy + dx²−y² − (dxz + dyz)/2 − dz² is +0.04, with z along the axis of Vzz. These counts move charge from anions to cations, so they compare only between sites with like neighbours, and to about 0.03 electron. A positive imbalance makes Vzz more positive, but uneven p orbitals, which aren't counted, often outweigh it.", "At Pd, a coarser mesh of k-points may change the gradient by up to a quarter, or by 0.04 × 10²¹ V/m² where it is small.", "Where the asymmetry is near 1, Vzz's sign and axis say little."]}, "run_times": {"this_property": ["Our DFT code, r²SCAN single point with electric field gradients, 2 runs (6 atoms, spin-polarised): 2.2 min (2,800 k-points) and 3.8 min (6,480 k-points) on 16 vCPUs (AMD EPYC).", "Our DFT code, r²SCAN single point (6 atoms, 1,280 k-points, spin-polarised): 63 s on 16 vCPUs (AMD EPYC).", "Together these used 1.9 vCPU-hours."]}}